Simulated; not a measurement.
{"formula": "SrFeAuP", "space_group": "P4/nmm", "property": "electric field gradients and quadrupole couplings", "method": {"name": "r²SCAN", "program": "dft", "known_error": "These runs use the DFT code's usual PAW data, as the ground state did."}, "notes": ["The gradients are for atoms at rest. Vzz is the tensor's principal value of largest size. A coupling is the size of eQVzz/h, for the isotope's tabulated quadrupole moment Q (Stone, IAEA, INDC(NDS)-0833, 2021).", "Spin–orbit coupling is left out, which can move the gradients at and beside Au. In our tests it moved some heavy elements' by next to nothing, and Bi's in Bi₂Se₃ by over half.", "The gradients are those of the magnetic state, whose order, uneven filling of the orbitals or slight distortion can give a site a gradient or an asymmetry that the structure's symmetry forbids. Where it makes a site's atoms differ, the largest is given. An NQR line leaves out the hyperfine field of that order, which would split it.", "The remaining notes are on the crystal's structure and ground state.", "r²SCAN puts the magnetic metals Cr, Fe and Co too low in energy beside many of their compounds, so one that has been made can seem unstable, most of all where that element is among its competing phases.", "In square sheets of Fe in tetrahedra, r²SCAN gives moments that are too large, and often a gap. Real crystals with such sheets are mostly metals, with smaller moments or, as in FeSe and LiFeAs, no magnetic order.", "r²SCAN can give a metal moments that are too large, or that the real one lacks, and can choose the wrong order."], "caution": "Some of these results are doubtful; see the notes after them.", "structure": {"origin_choice": 2, "cell": {"a": 3.883, "c": 10.886}, "sites": [["Sr", "2c", 0.25, 0.25, 0.2604], ["Fe", "2a", 0.75, 0.25, 0], ["Au", "2b", 0.75, 0.25, 0.5], ["P", "2c", 0.25, 0.25, 0.8837]], "relaxed_in": "r²SCAN", "starting_structure": "a calculated one from the Alexandria database"}, "values": {"sites": {"Sr": {"Vzz_1e21_V_per_m2": -6.06, "asymmetry": 0.03, "isotope": "87Sr", "quadrupole_coupling_size_MHz": 44.7, "highest_NQR_line_MHz": 7.44}, "Fe": {"Vzz_1e21_V_per_m2": 0.9, "asymmetry": 0.06}, "Au": {"Vzz_1e21_V_per_m2": 42.7, "asymmetry": 0.07, "Vzz_axis": "along c", "isotope": "197Au", "quadrupole_coupling_size_MHz": 565, "highest_NQR_line_MHz": 283}, "P": {"Vzz_1e21_V_per_m2": 0.47, "asymmetry": 0.18}}}, "ground_state": {"method": "r²SCAN", "program": "dft", "energy_above_hull_meV_per_atom": 57, "magnetic_order": "antiferromagnetic"}, "notes_on_the_results": {"notes": ["By Löwdin's projections in the DFT code, Au's d orbitals hold 9.69 electrons, and dxy + dx²−y² − (dxz + dyz)/2 − dz² is 0.00, with z along the axis of Vzz. These counts move charge from anions to cations, so they compare only between sites with like neighbours, and to about 0.03 electron. A positive imbalance makes Vzz more positive, but uneven p orbitals, which aren't counted, often outweigh it.", "The gradient at Au is less sure than the known error says. Those of linear gold(I) were 11 to 38% too small, and those of square-planar gold(III) up to 1.9 mm/s off, most of all where the measured one is near zero.", "At Sr, Fe and P, a coarser mesh of k-points may change the gradient by up to a quarter, or by 0.04 × 10²¹ V/m² where it is small.", "The remaining notes are on the crystal's structure and ground state.", "In its magnetic order, a distortion strains the crystal by up to 0.8%, which is averaged out in the structure that is given."]}, "run_times": {"this_property": ["r²SCAN single point with electric field gradients (16 atoms, 576 k-points, spin-polarised): 96 s on 16 vCPUs (Intel Xeon).", "r²SCAN single point with electric field gradients on a coarser k-mesh as a check (16 atoms, 294 k-points, spin-polarised): 52 s on 16 vCPUs (Intel Xeon).", "r²SCAN single point (16 atoms, 294 k-points, spin-polarised): 93 s on 16 vCPUs (AMD EPYC).", "Together these used 64 vCPU-minutes."]}}